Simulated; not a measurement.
{"formula": "Al2SiTe", "space_group": "I-42d", "property": "point defect", "of": {"defect": "Ti on Al's site"}, "method": {"name": "r²SCAN+rVV10 supercell at one k-point, searched from several starting structures in PBEsol, corrected for its size, and set against HSE06's band edges", "program": "VASP 6.6.1, with our DFT code for the band edges and the permittivity, and pydefect 0.10.1 for the correction"}, "notes": ["Charges from +1 to −1 were calculated, in a supercell of 48 atoms whose images lie 11.1 Å apart. There, at one mean-value k-point, away from Γ, VASP relaxed eleven defect structures with PBEsol, and then, with r²SCAN+rVV10, the best at each charge that the defect held. A relaxation stops, often at its first step in the second functional, once it is predicted to gain under 4 meV more in the first or 8 meV in the second, and that gain is counted. One that runs out of steps may have up to 50 meV left. The size correction (after Kumagai and Oba) uses a static permittivity of 11.5 to 12.1 by axis.", "Where Ti has a partly filled d or f shell, its levels are less sure, since r²SCAN misplaces such a shell.", "Each charge's spin was chosen at a k-point that splits degenerate levels, and in PBEsol unless another came close there, so a higher one may be the true one. Only the nearest neighbours are listed, so longer bonds may be left out.", "The remaining notes are on the crystal's structure and ground state.", "The gap in r²SCAN+rVV10 is typically 20 to 30% too narrow, by our tests.", "With spin–orbit coupling a gap in r²SCAN+rVV10 is usually too narrow, so it needn't be nearer the real one than the gap without."], "caution": "Some of these results are doubtful; see the notes after them.", "values": {"host_band_gap_eV": 1.58, "stable_charges": [1, 0, -1], "transition_levels": [{"charges": "+1/0", "above_valence_band_eV": 0.63, "below_conduction_band_eV": 0.95}, {"charges": "0/-1", "above_valence_band_eV": 1.27, "below_conduction_band_eV": 0.31}], "formation_energy_with_fermi_level_at_valence_band_top_eV": {"+1": 2.12, "0": 2.75, "-1": 4.02}, "formation_energy_with_fermi_level_in_mid_gap_eV": 2.75, "growth_for_these_energies": {"favours_the_defect": "most", "chemical_potentials_from_elements_at_0_K_eV": {"Ti": -1.78, "Al": 0.0}, "in_equilibrium_with": ["the phases into which the crystal would decompose, in its place", "elemental Al", "elemental Si", "solid Ti₂Al₅Si from our own calculations"]}, "unpaired_electrons": {"+1": 0, "0": 1, "-1": 2}, "capture_of_a_carrier": {"charge_before": 1, "captures": "electron", "zero_phonon_line_eV": 0.95, "relaxation_energy_eV": 0.11, "mean_phonon_energy_meV": null, "huang_rhys_factor": null, "classical_barrier_to_nonradiative_capture_eV": null, "emission_peak_if_radiative_eV": 0.84, "emission_width_at_300_K_eV": 0.18}}, "structure": {"cell": {"a": 5.941, "c": 11.883}, "sites": [["Al", "8d", 0.2047, 0.25, 0.125], ["Si", "4a", 0, 0, 0], ["Te", "4b", 0, 0, 0.5]], "relaxed_in": "r²SCAN+rVV10", "starting_structure": "a calculated one from the Alexandria database"}, "ground_state": {"method": "r²SCAN+rVV10", "program": "our DFT code", "energy_above_hull_meV_per_atom": 41, "magnetic_order": "none"}, "notes_on_the_results": {"notes": ["Aligned by the mean electrostatic potential, HSE06's valence-band top lies 0.24 eV below r²SCAN+rVV10's, and its conduction-band bottom 0.11 eV above r²SCAN+rVV10's, whose gap is 1.22 eV with the supercell's settings. These values leave out spin–orbit coupling, which narrows the ground state's gap by 0.12 eV. Unless it is said below, a deep level stays put while those edges move, so its depth changes by that edge's shift.", "At a charge of +1, it has 2 Si at 2.48 Å and 2 Te at 2.71 Å, where Al had 2 Si at 2.43 Å and 2 Te at 2.74 Å. At a charge of 0, with one unpaired electron and 88% of the atoms' spin on one Ti, it has 2 Si at 2.51 Å and 2 Te at 2.75 Å, where Al had 2 Si at 2.43 Å and 2 Te at 2.74 Å. At a charge of −1, with two unpaired electrons and 89% of the atoms' spin on one Ti, it has 2 Si at 2.54 Å and 2 Te at 2.77 Å, where Al had 2 Si at 2.43 Å and 2 Te at 2.74 Å.", "These energies put the crystal 41 meV per atom above its competing phases of other formulas, so it is taken as level with them, which narrows the chemical potentials' range or fixes them.", "At a charge of +1 the defect can capture an electron from the conduction-band bottom, which frees 0.95 eV. The atoms then move, by 1.3 amu^½ Å in mass-weighted distance, and give 0.11 eV to phonons, so the emission peaks at 0.84 eV. Of that relaxation, 0.03 eV is the correction for the cell's size, mostly for the ions' polarisation beyond it. The motion and its forces are only those within the cell. They relax too little within the cell for the phonons' energy to be told from noise, but by a classical estimate the band is 0.18 eV wide at half its height at 300 K. As it came, that energy is 37 meV, for a Huang–Rhys factor of 3.1, which is only for information. The two states' parabolas cross 1.6 eV up, which is the classical barrier to capture without light. Any error in HSE06's gap passes into these energies. With so little relaxation the barrier can't be told from noise either. In our tests in GaN, this method's emission peaks were 0.15 to 0.9 eV too low."], "on_the_method": {"known_error": "Twenty donors' levels were 0.15 eV from measured ones on average, but the seven deeper than 0.1 eV were 0.4 off and the worst 1.4; formation energies were 0.5 eV off for Schottky and Frenkel pairs, nearly all in halides, and a like calculation of neutral oxygen vacancies was 0.8 eV off."}}, "run_times": {"this_property": ["Our DFT code, r²SCAN single point, 2 runs (8 atoms): 4 s (75 k-points) and 9 s (200 k-points) on 4 vCPUs.", "Our DFT code, r²SCAN single point with band energies, 3 runs (8 atoms, 75 k-points): from 5 s (bands at 6 k-points) to 8 s (bands at 22 k-points) on 4 vCPUs, summing to 20 s.", "Our DFT code, HSE06 single point with band energies (8 atoms, 75 k-points, bands at 3 k-points): 58 s on 16 vCPUs (AMD EPYC).", "Our DFT code, r²SCAN single point with band energies (8 atoms, 5×5×5 k-mesh, bands at 4 k-points): 7 s on 4 vCPUs (AMD EPYC).", "Our DFT code, r²SCAN DFPT Γ-point phonons, permittivity and Born charges with their ground state (8 atoms, 147 k-points, 8×8×8 k-mesh for the density and further k-points of its own for the field's response): 28 s on 16 vCPUs (AMD EPYC).", "pydefect, finite-size charge corrections, 12 runs: 2 to 3 s each on 4 vCPUs, summing to 28 s.", "Its runs, timed or not, include those on the perfect crystal, and any on an element, but not those behind its hull of competing phases."]}}